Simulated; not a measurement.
{"formula": "Fe2Rh4GaAl", "space_group": "P4/mmm", "property": "optical response and colour of a metal", "method": {"name": "r²SCAN", "program": "dft", "known_error": "In our tests on 21 metals, its reflectance near 633 nm missed the measured one by 4 percentage points in the median, but by 19 to 28 in copper, TiN and AuAl₂, and in an earlier test by 38 in VN."}, "notes": ["The spectrum is that of independent particles, without local fields or spin–orbit coupling. The free electrons' damping isn't calculated, but taken as 0.1 eV. The transitions between bands are smeared by 0.1 eV, and their lifetimes, which would smooth peaks and dips, are left out.", "A reflectance is a flat surface's at normal incidence, and the colour is that of its mirror reflection in daylight. They and ε are means over polarisations. The film is free-standing and has that mean ε, and the sunlight is AM1.5G. The sphere is far smaller than the wavelength, and a value for a range is a mean over photon energy.", "These are the figures of the magnetic order that is given, and can change much with that order. The plasma energy and colour can be far off if the moments are false.", "The lowest plasmon is taken as the first energy at which ε₁ rises through zero with an ε₂ under 2, or under 5 if that zero is sharp. The strongest peak of energy loss can lie far higher. Over 8 eV ε₁ often grazes zero, so the plasmon can be many eV wide, and another zero could have counted. Its energy hasn't been tested against measurement.", "The remaining notes are on the crystal's structure and ground state.", "r²SCAN can give a metal moments that are too large, or that the real one lacks, and can choose the wrong order."], "structure": {"cell": {"a": 4.243, "c": 5.944}, "sites": [["Fe", "1a", 0, 0, 0], ["Fe", "1d", 0.5, 0.5, 0.5], ["Rh", "4i", 0, 0.5, 0.249], ["Ga", "1b", 0, 0, 0.5], ["Al", "1c", 0.5, 0.5, 0]], "relaxed_in": "r²SCAN", "starting_structure": "a calculated one from the Open Quantum Materials Database"}, "values": {"unscreened_plasma_energy_of_free_electrons_eV": 4.36, "least_unscreened_plasma_energy_over_polarisations_eV": 4.23, "polarisation_of_plasmon_and_onset": "none, as they are those of the mean ε", "lowest_plasmon_eV": 17.67, "interband_onset_eV": null, "reflectance_percent": {"450 nm": 57, "550 nm": 56, "633 nm": 52, "650 nm": 52}, "permittivity_at_633_nm": {"ε1": 12, "ε2": 24}, "interband_ε2": {"0.5 eV": 9.4, "0.75 eV": 14, "1 eV": 15, "1.25 eV": 15, "1.5 eV": 20, "2 eV": 24, "3 eV": 21, "5 eV": 6.1}, "colour_CIELAB": {"L*": 79, "a*": -1, "b*": -2, "C*": 2}, "sunlight_absorbed_by_an_opaque_piece_percent": 47, "daylight_through_a_10_nm_film_percent": 16, "width_of_hyperbolic_range_eV": 0.0, "absorption_of_a_small_sphere_in_water_um2_per_um3": {"400 to 700 nm": 9.5, "700 to 1350 nm": 4.4}, "mean_interband_ε2_from_800_to_2500_nm": 15}, "ground_state": {"method": "r²SCAN", "program": "dft", "energy_above_hull_meV_per_atom": 0, "magnetic_order": "ferromagnetic"}, "notes_on_the_results": {"notes": ["The DFT code found the electrons' ground state again for the spectrum, with its own PAW datasets, at the structure that an earlier build had relaxed. The spectrum's ε₁ includes, at each photon energy, the part from the empty bands above those that are summed, and from the atoms' cores where their datasets allow that.", "The free electrons' plasma energy is 4.36 eV (4.4 across c and 4.2 along c). The mean ε₁ first rises through zero at 0.84 eV, but with an ε₂ of 18 that is too damped to count as a plasmon. The lowest zero that is sharp, or has little loss, is the plasmon at 17.67 eV.", "Up to 8 eV, the mean ε₂ of the transitions between bands has a local peak of 28 at 2.2 eV. It is already over 1 at 0.3 eV, the lowest energy that is looked at, so no onset is given. A clear window, in which it stays under 1 just above the plasmon, is looked for only where the plasmon lies under 5 eV.", "Between 0.5 and 5 eV, a small sphere of it in water absorbs with its most prominent peak at 0.96 eV, where its cross-section for each volume is 4.9 μm² per μm³ and ε is 3.4 + 18i for the polarisation that absorbs most. By 5 eV that cross-section has risen further, to 77. The sphere's plasmon needs ε₁ near −3.5 and a small ε₂.", "From 0.79 eV to 0.86 eV, ε₁ is negative for one polarisation and positive for another. But to count as hyperbolic it has to be larger in size than ε₂ in both, and no such range is 0.05 eV wide. Within that stretch it comes nearest at 0.82 eV, where ε is −2.3 + 19i across c and 1.7 + 17i along c.", "ε₁ only grazes zero at the plasmon of 17.67 eV, so a small change in ε₁ would remove that crossing. At energies just above the plasmon it stays under 0.01, and it turns negative again at 17.78 eV. Its widest positive stretch after that is from 19.17 eV to the spectrum's end, at 24.00 eV."]}, "run_times": {"this_property": ["r²SCAN single point with independent-particle optics (8 atoms, 768 k-points, 64 empty bands, k·p interpolation between 384 of the k-points, spin-polarised): 4.4 min on 16 vCPUs (Intel Xeon)."]}}